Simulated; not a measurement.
{"formula": "LuSe", "space_group": "Fm-3m", "property": "relaxed structure and formation energy", "method": {"name": "r²SCAN", "program": "dft", "known_error": "On compounds other than oxides and halides in our tests, it missed measured formation enthalpies by 0.06 eV per atom and volumes by 1.6% on average. Its competing phases and elements may have used one too. Put on one zero, their energies agreed within 0.13 meV per atom in nine of ten, but about one magnetic run in fifty ended in another state."}, "notes": ["A learned potential took the relaxation's first steps, and DFT finished it. No distortion of lower symmetry was looked for, except any that an order of spins or orbitals brings, so the crystal may be unstable against one.", "The hull is built from a list of measured and predicted phases of these elements, in the same method. Most of those were relaxed by a learned potential and then loosely by DFT, which in a few left the potential's cell as it was.", "The states at the Fermi level are averaged over about 0.1 eV.", "The formation energy is relative to hcp Lu (ferromagnetic in r²SCAN, unlike the real metal; the moments lower that metal by about 25 meV per Lu atom) and trigonal Se."], "caution": "Some of these results are doubtful; see the notes after them.", "values": {"formation_energy_eV_per_atom": -1.758, "energy_above_hull_meV_per_atom": 48, "cohesive_energy_eV_per_atom": 5.19, "band_gap_eV": 0.0, "states_at_fermi_level_per_eV_per_atom": 0.46, "unenhanced_sommerfeld_coefficient_mJ_per_K2_per_mol_of_atoms": 1.09, "density_g_per_cm3": 9.57, "volume_Å3_per_atom": 22.02, "magnetic_order": "none", "dimensions_of_bonding": 3, "is_polar": false, "nearest_neighbours_Å": {"Lu–Se": 2.8}, "neighbours": {"Lu": "6 Se at 2.80 Å [LuSe₆ octahedron]", "Se": "6 Lu at 2.80 Å"}, "shortest_distances_of_other_pairs_Å": {"Lu–Lu": 3.96}, "lowest_mixture_of_other_formulas": [{"formula": "Lu5Se6", "space_group": "C2/m", "share_of_atoms": 0.786, "formation_energy_eV_per_atom": -1.969, "structure_is_by_analogy": true}, {"formula": "Lu2Se", "space_group": "P4/nmm", "share_of_atoms": 0.214, "formation_energy_eV_per_atom": -1.207, "structure_is_by_analogy": true}], "energy_above_that_mixture_meV_per_atom": 48}, "measured": ["Measured at an unlisted temperature: a = 5.576 Å (Atti della Accademia Nazionale dei Lincei, Classe di Fisiche, Matematiche e Naturali, Rendiconti 37, 160, 1964; COD 1538176). The relaxed volume is 1.6% larger.", "Measured: volume 21.67 Å³/atom (diffraction)."], "structure": {"cell": {"a": 5.606}, "sites": [["Lu", "4a", 0, 0, 0], ["Se", "4b", 0.5, 0.5, 0.5]], "relaxed_in": "r²SCAN", "before_relaxation": {"source": "a measured one from the Crystallography Open Database", "space_group": "Fm-3m", "cell": {"a": 5.576}, "sites": [["Lu", "4a", 0, 0, 0], ["Se", "4b", 0.5, 0.5, 0.5]]}}, "notes_on_the_results": {"notes": ["Through its 6 Se, Lu shares edges with 12 Lu, and corners with 6 Lu (Lu–Se–Lu 180°).", "Learned potentials relaxed some other structures of this formula and put them higher, and DFT didn't calculate them, so one may still be lower. The nearest is in space group P-6m2, and is estimated to lie about 10 meV per atom higher.", "The relaxed crystal is itself among the listed phases, one from the Materials Project, and the Materials Project or the COD lists a sample in its space group.", "No lower state came from starting with parallel spins."]}, "run_times": {"relaxation_and_ground_state": ["r²SCAN single point, 4 runs (2 atoms): from 5 s (6×6×6 k-mesh, spin-polarised) to 7 s (11×11×11 k-mesh, spin-polarised, light settings) on 4 vCPUs (AMD EPYC), summing to 24 s.", "r²SCAN relaxation, 2 runs (2 atoms, 4 steps): 9 s (2,000 k-points) and 12 s (17×17×17 k-mesh) on 4 vCPUs (AMD EPYC).", "r²SCAN single point with band energies (2 atoms, 1,024 k-points, bands at 177 k-points): 7 s on 4 vCPUs (AMD EPYC).", "Together these used 3.5 vCPU-minutes."]}}